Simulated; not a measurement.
{"material": "amorphous SiO₂/largely crystalline HfO₂ with an oxide layer of 75% Mg and 25% Ca", "family": "dipole layers between amorphous silica and largely crystalline hafnia", "design": {"dopant": "Mg", "codopant": "Ca", "share": 25}, "added_cations_1e14_per_cm2": {"Ca": 1.81, "Mg": 5.44}, "method": "Learned potentials made this structure. NEP89 quenched the two films, and PET-MAD relaxed them, and then, with every mass set to 25 u, melted the middle of the stack at 5000 K, held it at 3200 K for 4.5 ps, cooled it to 1400 K in 9 ps and then to 100 K, and relaxed it. r²SCAN at 500 eV (PAW, Γ point, dipole correction) then relaxed it for up to 12 steps, towards 0.12 eV/Å. Atoms tagged 0 stayed where the potentials put them, and those tagged 2 moved as one body. The undoped stacks' and crystalline oxides' values were calculated beforehand in the DFT code, with the same PAW files. A threshold shift is the vacuum step of a blank, which is the same stack with a layer of HfO₂, less this stack's.", "check_against_measurements": "This method missed its check: for six elements, differences between mean shifts were 0.32 V off, where 0.25 was allowed and predicting no change gives 0.44. That supports a large change's direction, and not its size. The other quantities are unchecked. No measured shift was compared for Ca.", "limits": "There is no silicon channel, gate metal or fixed charge, and the layer was put at the interface by hand. The potentials have no explicit long-range electrostatics. PET-MAD's energies favour large dipoles more than r²SCAN's do, so it probably exaggerates differences between layers. The slab's free faces can set its gap. The melt's height is fixed by an assumed volume for each oxide, which the added thickness mostly repeats.", "note": "This is one small glass. Its step scatters from glass to glass by 0.6 to 1.2 V, depending on the layer, so only the mean of many is a prediction. A state's shares are as the DFT code divides it among the atoms, and another division would give other shares.", "zero_of_the_shifts": "The blank only adds HfO₂ to HfO₂, which should shift nothing, yet its vacuum step lies 0.26 ± 0.05 V from that of the stack with no layer, for an unknown cause. So the zero of these shifts is unsure by about that much, and those from the blank were mostly more negative than the measured ones.", "threshold_shift_of_all_cells_V": {"mean": -0.391, "standard_error": 0.074, "cells": 128, "mean_from_the_stack_with_no_layer": -0.126}, "r2SCAN": {"vacuum_step_hafnia_less_silica_eV": -0.897, "slab_gap_eV": 4.548, "highest_filled_state_shares": {"O": 0.94, "Si": 0.01, "Hf": 0.03, "Mg": 0.02, "Ca": 0.0}, "lowest_empty_state_shares": {"O": 0.4, "Si": 0.0, "Hf": 0.6, "Mg": 0.0, "Ca": 0.0}, "threshold_shift_V": -0.792, "largest_force_left_eV_per_angstrom": 0.066, "dopants": {"Ca": {"effective_coordination_number": 4.85, "oxygen_bond_angstrom": 2.354, "share_of_its_oxygens_on_Si": 0.82, "share_of_its_oxygens_on_Hf": 0.36}, "Mg": {"effective_coordination_number": 3.93, "oxygen_bond_angstrom": 1.998, "share_of_its_oxygens_on_Si": 0.52, "share_of_its_oxygens_on_Hf": 0.48}}, "Si_O_Si_bridges": 42, "oxygens_on_one_Si": 12, "O_O_bonds": 0}, "structure_from_the_learned_potentials": {"cell_angstrom": [10.5, 10.5, 28.0], "elements": "O O O O O O O O O Si O O Si Si O Si Si Si O O O O O O O Si O O O O O Si O O O O O O O O O O Si Si Si O Si O O O Si O O O Si Si O O Si Si Si O Si O Si Si O O Si O Si Si O Hf O O O O O O O Hf Hf O O O Hf Hf O Hf O O O Hf Hf O Hf O O O Hf O O O O O O Hf O O O O Hf O O Hf O Hf Hf O O O O Hf O Hf O O O O O Hf O Hf Hf O Hf Hf O Hf O Hf O O Mg O Ca Mg O O O Mg O O Ca O O Mg Mg Mg", "tags": "1001000100101011101011011101100011011110001100100000001011101111101100002221211212211121211222111111121212112122211111221221121112222212212221221111111111111111", "positions_angstrom": [[2.132, 2.652, 10.122], [7.977, 2.748, 6.831], [0.426, 9.484, 7.414], [1.259, 8.141, 10.48], [2.584, 2.646, 5.704], [4.185, 0.449, 6.165], [9.515, 9.741, 5.227], [1.624, 5.65, 9.861], [2.039, 4.202, 7.73], [7.746, 1.691, 8.027], [10.435, 9.657, 12.218], [6.371, 1.012, 7.57], [2.454, 1.273, 9.458], [0.568, 9.525, 5.787], [5.922, 3.946, 12.967], [5.32, 5.114, 9.687], [1.404, 6.659, 11.091], [9.56, 9.828, 8.201], [6.341, 10.016, 10.28], [1.297, 8.131, 5.29], [8.534, 5.967, 10.219], [3.995, 0.704, 9.637], [8.597, 4.931, 5.59], [6.561, 5.609, 14.844], [7.474, 1.98, 9.593], [2.495, 2.59, 13.408], [0.085, 3.268, 6.202], [9.621, 3.76, 11.342], [5.7, 6.282, 10.706], [8.351, 9.051, 7.446], [9.152, 0.88, 8.031], [5.559, 10.349, 6.823], [3.879, 2.241, 12.623], [0.071, 6.219, 11.912], [2.138, 6.81, 7.466], [1.364, 0.238, 10.182], [9.646, 9.396, 9.737], [6.134, 1.652, 11.769], [2.544, 2.491, 15.022], [9.245, 4.48, 8.174], [2.243, 1.184, 7.856], [7.773, 6.522, 7.541], [9.247, 5.264, 11.569], [3.645, 8.308, 12.219], [9.147, 3.828, 6.665], [1.614, 5.299, 5.407], [5.169, 2.902, 11.936], [8.038, 7.598, 5.204], [1.598, 0.23, 5.454], [6.657, 4.666, 8.801], [1.607, 3.85, 6.212], [4.051, 5.562, 8.724], [10.165, 6.702, 6.57], [6.602, 9.758, 5.683], [7.102, 0.924, 10.751], [1.216, 6.734, 6.13], [5.083, 7.879, 12.827], [8.225, 5.397, 12.917], [4.822, 9.825, 9.599], [2.69, 1.112, 6.287], [7.235, 4.416, 13.893], [2.701, 8.97, 13.307], [8.825, 9.841, 12.608], [4.084, 8.837, 10.668], [0.474, 9.506, 10.681], [8.066, 5.465, 8.721], [4.866, 3.813, 10.629], [8.413, 0.506, 11.552], [8.619, 6.443, 6.168], [5.19, 9.317, 8.055], [2.451, 5.576, 8.478], [8.099, 9.102, 5.834], [5.684, 4.099, 20.978], [4.214, 7.6, 22.366], [2.919, 2.353, 22.741], [4.263, 5.753, 18.54], [5.361, 9.349, 22.791], [7.048, 5.952, 19.171], [10.338, 1.633, 15.588], [8.214, 4.101, 20.788], [4.886, 7.72, 17.043], [6.801, 5.849, 21.269], [1.55, 2.352, 21.266], [4.25, 2.454, 18.842], [9.298, 2.676, 18.168], [2.148, 7.654, 17.119], [1.551, 9.351, 21.264], [0.613, 6.12, 17.443], [0.112, 2.349, 22.792], [3.374, 0.618, 18.689], [7.841, 3.156, 14.594], [2.92, 9.354, 22.738], [2.918, 5.856, 22.74], [4.214, 0.599, 22.368], [7.906, 4.147, 18.59], [6.506, 4.134, 17.202], [3.033, 4.027, 18.643], [1.997, 9.323, 19.134], [1.367, 4.072, 17.18], [3.932, 4.059, 16.699], [5.931, 9.434, 17.437], [2.964, 7.601, 20.781], [10.151, 7.892, 18.029], [5.359, 5.849, 22.791], [2.033, 0.615, 17.189], [8.169, 5.852, 22.745], [6.963, 2.324, 19.15], [2.411, 4.528, 15.326], [0.434, 4.102, 20.979], [7.308, 9.38, 19.027], [0.435, 7.602, 20.978], [0.113, 9.351, 22.791], [9.465, 7.601, 22.371], [10.1, 0.251, 18.077], [1.736, 2.348, 19.149], [5.196, 5.674, 16.587], [7.461, 7.976, 16.778], [0.9, 9.394, 17.323], [4.213, 4.099, 22.369], [8.214, 0.601, 20.787], [9.203, 5.569, 17.838], [8.171, 2.353, 22.746], [8.216, 7.6, 20.787], [0.569, 2.083, 17.307], [1.742, 5.857, 19.114], [6.802, 2.351, 21.271], [4.563, 9.34, 18.986], [7.366, 0.629, 16.886], [3.764, 6.034, 15.097], [2.964, 0.602, 20.782], [5.686, 0.601, 20.979], [9.467, 0.6, 22.37], [0.436, 0.601, 20.975], [1.55, 5.853, 21.265], [3.44, 7.634, 18.687], [5.361, 2.35, 22.796], [6.802, 9.351, 21.268], [8.307, 0.835, 18.634], [5.688, 7.6, 20.978], [9.464, 4.1, 22.373], [8.17, 9.354, 22.744], [8.257, 7.454, 18.522], [2.962, 4.101, 20.785], [0.112, 5.851, 22.794], [5.613, 2.341, 17.422], [0.798, 9.208, 15.376], [4.487, 5.695, 12.916], [8.427, 1.439, 15.232], [0.994, 6.031, 15.46], [8.858, 10.37, 14.11], [7.969, 8.486, 12.476], [0.597, 2.622, 11.241], [2.424, 4.25, 13.285], [2.812, 6.827, 11.92], [7.938, 7.458, 14.534], [4.789, 0.539, 17.138], [1.242, 1.734, 12.872], [0.542, 0.298, 14.197], [6.433, 7.925, 11.392], [2.127, 7.802, 14.92]]}, "structure_after_r2SCAN": {"cell_angstrom": [10.5, 10.5, 28.0], "elements": "O O O O O O O O O Si O O Si Si O Si Si Si O O O O O O O Si O O O O O Si O O O O O O O O O O Si Si Si O Si O O O Si O O O Si Si O O Si Si Si O Si O Si Si O O Si O Si Si O Hf O O O O O O O Hf Hf O O O Hf Hf O Hf O O O Hf Hf O Hf O O O Hf O O O O O O Hf O O O O Hf O O Hf O Hf Hf O O O O Hf O Hf O O O O O Hf O Hf Hf O Hf Hf O Hf O Hf O O Mg O Ca Mg O O O Mg O O Ca O O Mg Mg Mg", "tags": "1001000100101011101011011101100011011110001100100000001011101111101100002221211212211121211222111111121212112122211111221221121112222212212221221111111111111111", "positions_angstrom": [[2.307, 2.771, 10.066], [7.977, 2.748, 6.831], [0.426, 9.484, 7.414], [1.296, 8.25, 10.407], [2.584, 2.646, 5.704], [4.185, 0.449, 6.165], [9.515, 9.741, 5.227], [1.675, 5.719, 9.881], [2.039, 4.202, 7.73], [7.746, 1.691, 8.027], [10.53, 9.867, 12.165], [6.371, 1.012, 7.57], [2.552, 1.368, 9.428], [0.568, 9.525, 5.787], [6.076, 4.145, 12.98], [5.341, 5.188, 9.676], [1.499, 6.798, 11.061], [9.56, 9.828, 8.201], [6.346, 10.104, 10.278], [1.297, 8.131, 5.29], [8.593, 6.062, 10.158], [4.108, 0.849, 9.56], [8.597, 4.931, 5.59], [6.801, 6.003, 14.643], [7.448, 2.055, 9.567], [2.571, 2.933, 13.47], [0.085, 3.268, 6.202], [9.767, 3.893, 11.224], [5.789, 6.427, 10.59], [8.351, 9.051, 7.446], [9.152, 0.88, 8.031], [5.559, 10.349, 6.823], [4.029, 2.47, 12.905], [0.162, 6.365, 11.869], [2.138, 6.81, 7.466], [1.451, 0.368, 10.174], [9.689, 9.471, 9.75], [6.125, 1.778, 11.773], [2.406, 3.044, 15.092], [9.245, 4.48, 8.174], [2.243, 1.184, 7.856], [7.773, 6.522, 7.541], [9.377, 5.388, 11.474], [3.722, 8.539, 12.056], [9.147, 3.828, 6.665], [1.614, 5.299, 5.407], [5.245, 3.076, 12.047], [8.038, 7.598, 5.204], [1.598, 0.23, 5.454], [6.657, 4.666, 8.801], [1.607, 3.85, 6.212], [4.051, 5.562, 8.724], [10.165, 6.702, 6.57], [6.602, 9.758, 5.683], [7.076, 1.03, 10.75], [1.216, 6.734, 6.13], [5.193, 8.161, 12.581], [8.388, 5.556, 12.792], [4.848, 9.922, 9.545], [2.69, 1.112, 6.287], [7.404, 4.694, 13.823], [2.828, 9.328, 13.089], [8.912, 10.006, 12.557], [3.972, 8.96, 10.474], [0.554, 9.632, 10.636], [8.066, 5.465, 8.721], [4.891, 3.986, 10.746], [8.413, 0.63, 11.508], [8.619, 6.443, 6.168], [5.19, 9.317, 8.055], [2.451, 5.576, 8.478], [8.099, 9.102, 5.834], [6.165, 4.678, 20.716], [4.695, 8.179, 22.103], [3.399, 2.932, 22.478], [4.648, 6.298, 18.277], [5.842, 9.928, 22.529], [7.488, 6.512, 18.932], [10.554, 1.877, 15.384], [8.694, 4.68, 20.526], [5.259, 8.268, 16.781], [7.281, 6.428, 21.007], [2.03, 2.932, 21.003], [4.687, 3.026, 18.537], [9.716, 3.254, 17.787], [2.524, 8.179, 16.888], [2.032, 9.93, 21.001], [0.975, 6.698, 17.271], [0.593, 2.928, 22.53], [3.782, 1.192, 18.399], [8.03, 3.485, 14.587], [3.4, 9.933, 22.476], [3.398, 6.434, 22.477], [4.695, 1.178, 22.106], [8.327, 4.714, 18.298], [6.837, 4.725, 17.008], [3.427, 4.565, 18.381], [2.442, 9.878, 18.878], [1.695, 4.697, 17.001], [4.219, 4.625, 16.39], [6.336, 9.987, 17.188], [3.445, 8.18, 20.519], [10.556, 8.458, 17.926], [5.84, 6.428, 22.529], [2.462, 1.086, 16.876], [8.649, 6.431, 22.482], [7.424, 2.904, 18.894], [2.627, 5.143, 15.128], [0.915, 4.681, 20.717], [7.731, 9.942, 18.782], [0.916, 8.181, 20.716], [0.593, 9.93, 22.529], [9.946, 8.18, 22.109], [10.581, 0.847, 17.911], [2.179, 2.869, 18.83], [5.492, 6.218, 16.343], [7.853, 8.508, 16.543], [1.269, 9.937, 17.127], [4.694, 4.678, 22.107], [8.695, 1.18, 20.524], [9.548, 6.178, 17.486], [8.651, 2.932, 22.484], [8.696, 8.179, 20.524], [1.028, 2.605, 16.876], [2.163, 6.436, 18.887], [7.282, 2.93, 21.009], [4.992, 9.913, 18.724], [7.742, 1.14, 16.72], [3.986, 6.614, 14.844], [3.444, 1.18, 20.52], [6.167, 1.18, 20.717], [9.947, 1.179, 22.107], [0.916, 1.18, 20.713], [2.03, 6.432, 21.003], [3.855, 8.203, 18.43], [5.841, 2.929, 22.533], [7.283, 9.93, 21.006], [8.783, 1.426, 18.394], [6.169, 8.179, 20.716], [9.945, 4.679, 22.11], [8.65, 9.932, 22.482], [8.65, 8.036, 18.303], [3.442, 4.68, 20.522], [0.592, 6.43, 22.531], [6.106, 2.849, 17.186], [1.012, 9.559, 15.219], [4.721, 5.977, 12.724], [8.668, 1.749, 15.067], [1.212, 6.59, 15.244], [8.973, 10.583, 14.035], [8.149, 8.6, 12.457], [0.786, 2.824, 11.17], [2.623, 4.563, 13.161], [2.886, 7.034, 11.893], [8.531, 7.661, 14.54], [5.191, 1.093, 16.854], [1.398, 2.039, 12.846], [0.651, 0.526, 14.002], [6.663, 8.029, 11.31], [2.44, 8.265, 14.76]]}, "run_times": ["melt and quench of 2 cells with the learned potential PET-MAD, 64 runs (160 atoms): 2,763 to 6,867 s each on 4 vCPUs (AMD EPYC).", "r²SCAN relaxation, 128 runs (160 atoms): 96 to 1,149 s each on 16 vCPUs (AMD EPYC, Intel Xeon).", "HSE06 single point, 4 runs (160 atoms): 396 to 776 s each on 16 vCPUs (AMD EPYC, Intel Xeon)."]}